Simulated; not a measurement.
{"material": "amorphous SiO₂/largely crystalline HfO₂ with an oxide layer of 50% Ge and 50% Y", "family": "dipole layers between amorphous silica and largely crystalline hafnia", "design": {"dopant": "Y", "codopant": "Ge", "share": 50}, "added_cations_1e14_per_cm2": {"Ge": 3.63, "Y": 3.63}, "method": "Learned potentials made this structure. NEP89 quenched the two films, and PET-MAD relaxed them, and then, with every mass set to 25 u, melted the middle of the stack at 5000 K, held it at 3200 K for 4.5 ps, cooled it to 1400 K in 9 ps and then to 100 K, and relaxed it. r²SCAN at 500 eV (PAW, Γ point, dipole correction) then relaxed it for up to 12 steps, towards 0.12 eV/Å. Atoms tagged 0 stayed where the potentials put them, and those tagged 2 moved as one body. The undoped stacks' and crystalline oxides' values were calculated beforehand in the DFT code, with the same PAW files. A threshold shift is the vacuum step of a blank, which is the same stack with a layer of HfO₂, less this stack's.", "check_against_measurements": "This method missed its check: for six elements, differences between mean shifts were 0.32 V off, where 0.25 was allowed and predicting no change gives 0.44. That supports a large change's direction, and not its size. The other quantities are unchecked. No measured shift was compared for Ge. Measured with Y alone, in other stacks: −0.14 V for 0.1 nm of its oxide, and −0.22 V for 0.7 nm (Zheng et al., IEEE Transactions on Electron Devices, 2022).", "limits": "There is no silicon channel, gate metal or fixed charge, and the layer was put at the interface by hand. The potentials have no explicit long-range electrostatics. PET-MAD's energies favour large dipoles more than r²SCAN's do, so it probably exaggerates differences between layers. The slab's free faces can set its gap. The melt's height is fixed by an assumed volume for each oxide, which the added thickness mostly repeats.", "note": "This is one small glass. Its step scatters from glass to glass by 0.6 to 1.2 V, depending on the layer, so only the mean of many is a prediction. A state's shares are as the DFT code divides it among the atoms, and another division would give other shares.", "zero_of_the_shifts": "The blank only adds HfO₂ to HfO₂, which should shift nothing, yet its vacuum step lies 0.26 ± 0.05 V from that of the stack with no layer, for an unknown cause. So the zero of these shifts is unsure by about that much, and those from the blank were mostly more negative than the measured ones. This layer's mean shift is negative from the blank and positive from the stack with no layer, so the calculation doesn't show which way it moves a threshold.", "threshold_shift_of_all_cells_V": {"mean": -0.162, "standard_error": 0.073, "cells": 127, "mean_from_the_stack_with_no_layer": 0.098}, "r2SCAN": {"vacuum_step_hafnia_less_silica_eV": -0.196, "slab_gap_eV": 4.472, "highest_filled_state_shares": {"Si": 0.0, "O": 0.95, "Hf": 0.05, "Ge": 0.0, "Y": 0.0}, "lowest_empty_state_shares": {"Si": 0.0, "O": 0.38, "Hf": 0.61, "Ge": 0.01, "Y": 0.0}, "threshold_shift_V": -0.2, "largest_force_left_eV_per_angstrom": 0.076, "dopants": {"Ge": {"effective_coordination_number": 4.17, "oxygen_bond_angstrom": 1.771, "share_of_its_oxygens_on_Si": 0.35, "share_of_its_oxygens_on_Hf": 0.59}, "Y": {"effective_coordination_number": 5.58, "oxygen_bond_angstrom": 2.277, "share_of_its_oxygens_on_Si": 0.41, "share_of_its_oxygens_on_Hf": 0.73}}, "Si_O_Si_bridges": 39, "oxygens_on_one_Si": 19, "O_O_bonds": 0}, "structure_from_the_learned_potentials": {"cell_angstrom": [10.5, 10.5, 30.0], "elements": "Si O O Si Si Si Si O O Si Si O Si O O O O O O Si O O Si O O O O Si O Si O Si O O O O O O Si O O O Si O Si O Si Si O Si O Si Si O O Si O O O O O O O Si O Si O O O O O O O O O O Hf O O O O O O Hf Hf O Hf Hf Hf Hf O Hf O O Hf Hf Hf O O O O O O Hf Hf O O O O O O O Hf O O Hf O O O O O Hf O Hf O O O O O O O Hf O Hf O Hf Hf O O O Hf O Hf Hf O O O Ge O Y Ge O O O O O O O O Ge Y Y Ge O Y O", "tags": "1110011111001010100011011001101010001010101110000111001010011011011101011112112112111111121112112111212211211121221112212111221212211211211122111111111111111111111111", "positions_angstrom": [[5.72, 7.937, 15.623], [2.092, 5.982, 10.481], [3.87, 9.091, 12.455], [3.596, 3.694, 6.642], [5.059, 10.08, 8.462], [3.883, 4.456, 13.669], [8.089, 8.888, 19.623], [10.222, 2.073, 11.097], [8.829, 3.332, 13.006], [2.428, 9.625, 12.991], [6.963, 6.134, 8.229], [6.933, 4.547, 8.52], [9.399, 0.653, 11.068], [4.485, 0.013, 5.251], [3.38, 5.694, 12.762], [4.47, 0.942, 7.766], [6.442, 9.41, 15.489], [0.477, 1.61, 7.909], [4.698, 9.013, 7.314], [1.615, 8.083, 7.101], [2.293, 0.66, 12.396], [10.266, 5.882, 9.34], [4.222, 6.594, 6.595], [0.167, 4.553, 11.476], [8.18, 3.749, 10.666], [10.227, 4.294, 7.251], [6.672, 10.283, 8.628], [4.794, 8.721, 11.194], [4.721, 1.517, 15.543], [5.058, 1.201, 6.248], [0.333, 9.431, 16.521], [3.952, 9.093, 5.85], [9.935, 10.427, 9.715], [4.401, 7.62, 5.314], [2.312, 8.982, 5.891], [0.42, 6.954, 7.028], [1.258, 8.582, 12.505], [8.428, 6.353, 7.527], [4.336, 3.354, 9.735], [5.656, 6.439, 7.337], [9.796, 10.36, 12.424], [4.059, 3.789, 8.189], [3.433, 1.777, 12.092], [3.34, 2.357, 10.554], [7.279, 3.28, 9.41], [4.502, 2.638, 5.798], [7.608, 0.792, 7.729], [0.862, 3.185, 7.726], [8.03, 2.126, 8.601], [7.462, 7.399, 11.173], [2.485, 9.736, 14.61], [0.885, 5.017, 10.109], [9.959, 5.845, 7.767], [2.048, 3.235, 6.626], [7.839, 0.978, 11.191], [10.395, 0.1, 8.163], [7.075, 6.933, 9.652], [1.39, 3.783, 9.153], [3.802, 5.15, 5.993], [4.502, 9.714, 9.926], [4.896, 1.273, 12.415], [8.996, 0.065, 7.3], [2.744, 9.576, 18.195], [3.538, 5.942, 11.16], [0.916, 9.347, 7.902], [9.524, 3.435, 11.566], [5.848, 2.726, 9.982], [4.315, 7.256, 10.727], [6.688, 1.162, 6.413], [0.049, 1.914, 15.315], [2.917, 7.122, 7.509], [6.377, 8.574, 11.548], [8.914, 8.298, 18.365], [10.255, 5.481, 19.739], [7.096, 9.92, 18.639], [6.7, 0.264, 24.749], [2.722, 1.03, 18.875], [1.732, 6.933, 15.55], [8.63, 6.041, 23.108], [10.484, 4.7, 14.684], [1.867, 0.991, 16.967], [9.894, 4.0, 22.367], [5.956, 3.93, 20.28], [5.264, 2.852, 18.687], [7.463, 5.392, 17.202], [9.359, 8.107, 14.15], [6.46, 0.917, 15.988], [5.672, 5.907, 19.915], [0.178, 2.322, 21.406], [5.228, 5.841, 23.618], [9.06, 7.687, 20.834], [5.571, 2.458, 21.813], [3.406, 2.939, 17.809], [3.541, 9.432, 23.576], [5.653, 10.324, 20.025], [10.305, 5.922, 21.827], [7.567, 7.619, 22.402], [3.698, 10.033, 20.625], [3.915, 2.253, 20.492], [7.463, 1.921, 14.643], [6.613, 4.842, 24.592], [10.298, 1.672, 18.131], [0.333, 7.542, 22.872], [5.46, 9.883, 23.558], [3.021, 8.163, 19.634], [3.661, 7.476, 21.403], [7.374, 2.707, 22.659], [6.192, 6.167, 21.846], [6.754, 8.489, 20.563], [3.666, 5.034, 19.716], [1.952, 2.504, 22.493], [0.99, 8.241, 20.286], [2.705, 0.576, 22.321], [6.026, 7.911, 23.728], [7.59, 4.959, 15.027], [0.015, 7.208, 18.836], [1.367, 3.405, 20.003], [6.346, 0.296, 21.941], [4.586, 4.128, 22.595], [8.954, 3.937, 17.089], [3.474, 6.572, 24.12], [2.876, 4.11, 21.307], [4.232, 7.908, 16.215], [2.322, 8.724, 16.306], [8.509, 9.298, 23.02], [9.853, 0.832, 22.464], [4.602, 7.258, 18.817], [8.865, 2.428, 24.698], [5.522, 4.296, 13.367], [1.801, 5.667, 22.086], [4.421, 1.318, 23.145], [10.454, 3.722, 18.57], [8.999, 10.185, 20.156], [8.143, 0.956, 23.579], [5.607, 4.714, 17.653], [10.202, 9.346, 21.758], [8.267, 4.083, 23.793], [9.204, 2.731, 19.958], [1.397, 0.791, 20.528], [6.58, 1.627, 20.003], [2.424, 7.7, 22.876], [1.419, 9.631, 22.624], [8.313, 1.246, 18.774], [9.081, 3.287, 15.006], [1.913, 7.139, 18.123], [4.716, 0.78, 18.464], [3.145, 3.034, 13.208], [0.525, 5.751, 15.914], [7.302, 6.102, 12.187], [2.826, 2.391, 15.632], [6.645, 5.671, 13.73], [3.545, 4.551, 15.242], [4.41, 4.726, 10.572], [5.714, 7.053, 14.242], [8.999, 7.912, 11.335], [9.748, 6.56, 16.865], [7.472, 5.999, 19.05], [1.232, 4.629, 17.178], [6.894, 7.209, 16.519], [0.072, 0.715, 16.622], [3.423, 5.493, 17.43], [8.709, 8.638, 16.103], [9.978, 8.642, 12.639], [6.883, 2.175, 17.558], [6.751, 2.21, 12.481], [8.688, 0.369, 16.766]]}, "structure_after_r2SCAN": {"cell_angstrom": [10.5, 10.5, 30.0], "elements": "Si O O Si Si Si Si O O Si Si O Si O O O O O O Si O O Si O O O O Si O Si O Si O O O O O O Si O O O Si O Si O Si Si O Si O Si Si O O Si O O O O O O O Si O Si O O O O O O O O O O Hf O O O O O O Hf Hf O Hf Hf Hf Hf O Hf O O Hf Hf Hf O O O O O O Hf Hf O O O O O O O Hf O O Hf O O O O O Hf O Hf O O O O O O O Hf O Hf O Hf Hf O O O Hf O Hf Hf O O O Ge O Y Ge O O O O O O O O Ge Y Y Ge O Y O", "tags": "1110011111001010100011011001101010001010101110000111001010011011011101011112112112111111121112112111212211211121221112212111221212211211211122111111111111111111111111", "positions_angstrom": [[5.65, 7.887, 15.52], [2.083, 5.993, 10.446], [3.846, 9.067, 12.444], [3.596, 3.694, 6.642], [5.059, 10.08, 8.462], [3.828, 4.397, 13.612], [7.988, 8.753, 19.513], [10.237, 2.057, 11.129], [8.761, 3.316, 12.96], [2.38, 9.591, 12.918], [6.963, 6.134, 8.229], [6.933, 4.547, 8.52], [9.41, 0.643, 11.069], [4.485, 0.013, 5.251], [3.327, 5.663, 12.742], [4.47, 0.942, 7.766], [6.404, 9.338, 15.362], [0.477, 1.61, 7.909], [4.698, 9.013, 7.314], [1.615, 8.083, 7.101], [2.258, 0.616, 12.302], [10.254, 5.873, 9.34], [4.222, 6.594, 6.595], [0.178, 4.54, 11.48], [8.233, 3.767, 10.608], [10.227, 4.294, 7.251], [6.672, 10.283, 8.628], [4.782, 8.704, 11.191], [4.625, 1.421, 15.449], [5.058, 1.201, 6.248], [0.243, 9.34, 16.424], [3.952, 9.093, 5.85], [9.953, 10.426, 9.716], [4.401, 7.62, 5.314], [2.312, 8.982, 5.891], [0.42, 6.954, 7.028], [1.234, 8.544, 12.389], [8.428, 6.353, 7.527], [4.336, 3.343, 9.724], [5.656, 6.439, 7.337], [9.775, 10.319, 12.416], [4.059, 3.789, 8.189], [3.4, 1.733, 12.02], [3.331, 2.318, 10.485], [7.288, 3.286, 9.404], [4.502, 2.638, 5.798], [7.608, 0.792, 7.729], [0.862, 3.185, 7.726], [8.03, 2.126, 8.601], [7.436, 7.387, 11.151], [2.365, 9.709, 14.532], [0.877, 5.014, 10.107], [9.959, 5.845, 7.767], [2.048, 3.235, 6.626], [7.852, 0.981, 11.162], [10.395, 0.1, 8.163], [7.04, 6.952, 9.63], [1.39, 3.783, 9.153], [3.802, 5.15, 5.993], [4.496, 9.695, 9.918], [4.862, 1.229, 12.344], [8.996, 0.065, 7.3], [2.637, 9.467, 18.106], [3.516, 5.93, 11.149], [0.916, 9.347, 7.902], [9.525, 3.427, 11.559], [5.857, 2.737, 9.988], [4.318, 7.232, 10.73], [6.688, 1.162, 6.413], [-0.024, 1.835, 15.227], [2.917, 7.122, 7.509], [6.363, 8.563, 11.554], [8.839, 8.204, 18.254], [10.16, 5.365, 19.63], [6.999, 9.792, 18.529], [6.61, 0.122, 24.637], [2.633, 0.925, 18.767], [1.658, 6.852, 15.44], [8.54, 5.898, 22.997], [10.424, 4.606, 14.597], [1.786, 0.884, 16.868], [9.804, 3.858, 22.256], [5.87, 3.812, 20.166], [5.176, 2.736, 18.581], [7.354, 5.308, 17.112], [9.347, 8.025, 14.075], [6.366, 0.837, 15.883], [5.566, 5.788, 19.822], [0.083, 2.182, 21.3], [5.137, 5.698, 23.507], [8.957, 7.566, 20.712], [5.482, 2.328, 21.704], [3.307, 2.834, 17.714], [3.45, 9.29, 23.465], [5.556, 10.195, 19.913], [10.219, 5.778, 21.722], [7.476, 7.476, 22.291], [3.614, 9.887, 20.52], [3.826, 2.117, 20.392], [7.384, 1.876, 14.578], [6.522, 4.7, 24.481], [10.211, 1.566, 18.032], [0.242, 7.399, 22.761], [5.37, 9.741, 23.447], [2.921, 8.039, 19.522], [3.57, 7.327, 21.284], [7.284, 2.565, 22.548], [6.105, 6.03, 21.737], [6.65, 8.356, 20.449], [3.578, 4.888, 19.625], [1.862, 2.361, 22.382], [0.902, 8.097, 20.19], [2.614, 0.433, 22.21], [5.935, 7.769, 23.617], [7.527, 4.908, 14.947], [-0.082, 7.095, 18.726], [1.272, 3.276, 19.898], [6.255, 0.154, 21.83], [4.496, 3.985, 22.484], [8.843, 3.841, 17.011], [3.383, 6.43, 24.009], [2.778, 3.964, 21.212], [4.162, 7.93, 16.095], [2.232, 8.636, 16.206], [8.418, 9.156, 22.908], [9.762, 0.69, 22.352], [4.482, 7.114, 18.689], [8.774, 2.285, 24.586], [5.465, 4.246, 13.304], [1.71, 5.524, 21.975], [4.33, 1.176, 23.034], [10.354, 3.615, 18.481], [8.894, 10.056, 20.054], [8.052, 0.814, 23.468], [5.525, 4.595, 17.554], [10.11, 9.207, 21.657], [8.176, 3.941, 23.682], [9.11, 2.602, 19.86], [1.31, 0.661, 20.417], [6.479, 1.501, 19.9], [2.333, 7.557, 22.765], [1.328, 9.488, 22.513], [8.225, 1.119, 18.674], [9.016, 3.21, 14.956], [1.817, 7.026, 18.011], [4.625, 0.663, 18.355], [3.093, 2.988, 13.118], [0.46, 5.665, 15.82], [7.269, 6.066, 12.126], [2.722, 2.296, 15.537], [6.588, 5.621, 13.654], [3.481, 4.454, 15.181], [4.382, 4.703, 10.576], [5.634, 6.991, 14.147], [8.972, 7.891, 11.282], [9.665, 6.455, 16.765], [7.366, 5.924, 18.952], [1.137, 4.515, 17.081], [6.792, 7.131, 16.432], [-0.011, 0.619, 16.521], [3.323, 5.341, 17.37], [8.627, 8.551, 16.003], [9.963, 8.595, 12.582], [6.792, 2.051, 17.466], [6.712, 2.175, 12.436], [8.606, 0.271, 16.669]]}, "run_times": ["melt and quench of 2 cells with the learned potential PET-MAD, 64 runs (166 atoms): 2,985 to 5,822 s each on 4 vCPUs (AMD EPYC, Intel Xeon).", "r²SCAN relaxation, 128 runs (166 atoms): 103 to 894 s each on 16 vCPUs (AMD EPYC, Intel Xeon).", "HSE06 single point, 4 runs (166 atoms): 470 to 863 s each on 16 vCPUs (AMD EPYC, Intel Xeon)."]}